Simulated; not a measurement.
{"formula": "Ba2Au3Zn4Bi", "space_group": "P-4m2", "property": "orbital make-up of the electronic states", "method": {"name": "r²SCAN, with Löwdin's projections of the states", "program": "our DFT code", "known_error": "In our tests on 61 crystals, our DFT code and VASP agreed within 0.05 eV on a centre and 1 point on a share nine times in ten, but another choice of orbitals often changes a share by 10 to 60% of itself, and typically moves a centre by 0.1 eV, or by 0.3 for an early metal's d and 0.7 for a metal's p."}, "notes": ["Our DFT code projects the states on free atoms' orbitals, made orthogonal by Löwdin's method, and our own script averages over energy, so counts and shares are approximate.", "A shell's centre is the mean energy of the middle 80% of its filled states, over all its element's atoms, and its marks are the means around their 10% and 90% points. Its count includes its share of the bonds, so a formally empty shell has one too.", "In our tests against measurement (in arXiv:1505.05245 and arXiv:2007.11150), r²SCAN put the d states of Zn and Cd 1.6 to 3.2 eV too high.", "Energies are from the Fermi level, and states are counted down to −12 eV, or −17 for Ba 5p, Zn 3d, Bi 6s and Bi 6p. A shell may have gaps between its marks, so its centre is a mean and needn't be a level. Weight in a distant band can pull a mark far out, and the centre too.", "Densities of states are of both spins, and are converged to about 5%, except beside narrow peaks and in dips. Those at the Fermi level are averaged over about 0.1 eV, so beside a steep edge they take in its tail.", "The empty d shell of Ba is projected on for the shares, and not for the counts.", "The d shell of Ba is wide enough to take in part of the neighbours' states, so its weight at the Fermi level can be too high.", "These states are calculated without spin–orbit coupling, which would split Au 5d, Ba 5p and Bi 6p."], "caution": "Some of these results are doubtful; see the notes after them.", "structure": {"cell": {"a": 4.748, "c": 10.572}, "sites": [["Ba", "2g", 0, 0.5, 0.2588], ["Au", "1a", 0, 0, 0], ["Au", "2g", 0, 0.5, 0.6097], ["Zn", "1c", 0.5, 0.5, 0.5], ["Zn", "1d", 0, 0, 0.5], ["Zn", "2g", 0, 0.5, 0.8548], ["Bi", "1b", 0.5, 0.5, 0]], "relaxed_in": "r²SCAN", "starting_structure": "a calculated one from the Alexandria database"}, "values": {"filled_shells": {"Ba 5p": {"electrons_per_atom": 6.0, "centre_eV": -13.88, "lower_mark_eV": -14.0, "upper_mark_eV": -13.6}, "Au 5d": {"electrons_per_atom": 9.8, "centre_eV": -4.65, "lower_mark_eV": -5.9, "upper_mark_eV": -3.9}, "Zn 3d": {"electrons_per_atom": 10.0, "centre_eV": -7.51, "lower_mark_eV": -7.7, "upper_mark_eV": -7.1}, "Bi 6s": {"electrons_per_atom": 1.9, "centre_eV": -11.2, "lower_mark_eV": -12.3, "upper_mark_eV": -5.7}, "Bi 6p": {"electrons_per_atom": 4.3, "centre_eV": -2.98, "lower_mark_eV": -6.4, "upper_mark_eV": -0.7}}, "states_at_the_fermi_level_per_eV_per_atom": 0.39, "mean_states_per_eV_per_atom_in_ranges_from_the_fermi_level": {"−1.5 to 0 eV": 0.34, "−0.3 to 0 eV": 0.36, "0 to 0.3 eV": 0.43, "0 to 1.5 eV": 0.45}, "shares_at_the_fermi_level_percent": {"Ba 5d": 33, "Bi 6p": 10, "Au 5d": 4, "Bi 6s": 1, "Zn 3d": 1, "the rest": 52}, "states_at_the_fermi_level_per_eV_per_atom_of_its_element": {"Ba 5d": 0.65, "Au 5d": 0.048, "Zn 3d": 0.006, "Bi 6s": 0.034, "Bi 6p": 0.4}}, "ground_state": {"method": "r²SCAN", "program": "our DFT code", "energy_above_hull_meV_per_atom": 99, "magnetic_order": "none"}, "notes_on_the_results": {"notes": ["Within 1.5 eV of the Fermi level the density of states, per eV and atom and averaged over about 0.1 eV, is highest (0.66) at +0.45 eV. It stays above half of that from −0.88 to +1.38 eV. Within 1.5 eV of the Fermi level it is lowest (0.25) at −1.30 eV.", "The rest of the states lies in shells that aren't named, such as most elements' outer s, or in no orbital, as between the atoms. At the Fermi level it is so large that the named shells are a poor description. Most metals' empty p shells aren't projected on, so their neighbours' counts and shares take in part of that weight."]}, "run_times": {"this_property": ["Our DFT code, r²SCAN single point with density of states, 2 runs (10 atoms, 256 k-points, 1,372-point k-mesh for the density of states): 33 s each on 16 vCPUs (AMD EPYC).", "Of these, the runs added for the analysis of the shells (methods run: r²SCAN) used 8.8 vCPU-minutes.", "Of these, the runs added for the analysis of the Fermi level (methods run: r²SCAN) used 8.8 vCPU-minutes.", "A calculation may also rest on runs that weren't added for it."]}}